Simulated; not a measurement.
{"formula": "YNiC2", "space_group": "Amm2", "property": "relaxed structure and ground state", "method": {"name": "r²SCAN+rVV10", "program": "dft", "in_general": "The crystal is relaxed with density functional theory in a plane-wave PAW code, using r²SCAN+rVV10, with spin. That is r²SCAN, a meta-GGA functional, with the nonlocal rVV10 term for dispersion forces. DFT starts from a learned potential's guess (PET-MAD or PET-OMat) where that lies near the starting structure, and from the starting structure too where the guess goes far. A few collinear magnetic orders are tried wherever a moment survives, and the relaxation keeps the starting symmetry unless such an order lowers it. All this is at 0 K, for perfectly ordered crystals, without zero-point energy, spin–orbit coupling or a Hubbard U."}, "structure": {"cell": {"a": 3.594, "b": 4.477, "c": 5.969}, "sites": [["Y", "2a", 0, 0, 0], ["Ni", "2b", 0.5, 0, 0.3903], ["C", "4e", 0.5, 0.1527, 0.6999]], "relaxed_in": "r²SCAN+rVV10", "starting_structure": "a calculated one from the Materials Project", "before_relaxation": {"space_group": "Amm2", "cell": {"a": 3.611, "b": 4.486, "c": 5.982}, "sites": [["Y", "2a", 0, 0, 0], ["Ni", "2b", 0.5, 0, 0.3897], ["C", "4e", 0.5, 0.1526, 0.6999]]}}, "values": {"volume_Å3_per_atom": 12.01, "density_g_per_cm3": 5.93, "formation_energy_eV_per_atom": -0.456, "cohesive_energy_eV_per_atom": 6.62, "band_gap_eV": 0.0, "magnetic_order": "none"}, "notes_on_the_results": {"notes": ["Relaxed YNiC₂: space group Amm2, 4 atoms in the primitive cell, 12.01 Å³ per atom, 5.93 g/cm³", "Neighbours: Y has 8 C (4 at 2.63 and 4 at 2.66 Å) and 6 Ni at 2.94 Å. Ni has 4 C (2 at 1.93 and 2 at 1.97 Å) and 6 Y at 2.94 Å. C has 1 C at 1.37 Å, 2 Ni at 1.93 and 1.97 Å and 4 Y (2 at 2.63 and 2 at 2.66 Å). The shortest Y–Y distance is 3.59 Å and Ni–Ni 3.59 Å.", "Formation energy: −0.456 eV per atom, from hcp Y (space group P6_3/mmc, ferromagnetic in r²SCAN+rVV10, unlike the real metal; the moments lower it by about 40 meV per atom), ferromagnetic fcc Ni (space group Fm-3m) and graphite (space group P6_3/mmc).", "Magnetism: no moments. No lower state came from starting with parallel spins.", "Band gap (r²SCAN+rVV10): none, so it is a metal. The density of states at the Fermi level, averaged over about 0.1 eV, is 0.27 per eV per atom."]}, "run_times": {"this_calculation": ["r²SCAN+rVV10 single point, 4 runs (4 atoms): from 5 s (640 k-points, light settings) to 19 s (640 k-points, spin-polarised, light settings) on 4 vCPUs, summing to 46 s.", "r²SCAN+rVV10 relaxation (4 atoms, 800 k-points, 6 steps): 34 s on 4 vCPUs (Intel Xeon).", "r²SCAN+rVV10 relaxation (4 atoms, 4,500 k-points, 4 steps): 22 s on 16 vCPUs (AMD EPYC).", "r²SCAN+rVV10 single point with band energies (4 atoms, 972 k-points, bands at 662 k-points): 7 s on 16 vCPUs (AMD EPYC).", "Together these used 13 vCPU-minutes."]}}